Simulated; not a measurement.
{"material": "amorphous W₆₀Si₄₀", "nominal_atomic_percent": {"Si": 40.0, "W": 60.0}, "how_its_cells_were_made": "The learned potential PET-MAD-S 1.6 cooled 6 melts of about 100 atoms (starting temperature 2700 to 3200 K) at 30 to 35 K/ps, with its pressure corrected to DFT's, to 45% of their starting temperature, and then to 300 K in a few ps. VASP, in r²SCAN at one k-point, without spin, then relaxed each glass's atoms and volume at 0 K. So fast a quench leaves more disorder than a real glass has, and the composition may really crystallise or unmix.", "cell": "Number 5 of 5. One cell's values scatter about the glass's.", "atoms_in_the_cell": {"Si": 40, "W": 60}, "structure": {"method": "A learned potential's quench, relaxed in r²SCAN by VASP.", "cubic_cell_side_angstrom": 11.412, "positions_angstrom": {"Si": [[6.76, 8.27, 6.47], [0.91, 3.56, 0.62], [10.97, 3.61, 2.72], [6.8, 5.4, 4.73], [3.41, 3.7, 1.37], [10.85, 8.92, 4.12], [10.66, 4.89, 6.99], [9.4, 5.56, 10.95], [10.01, 10.66, 0.52], [4.99, 2.68, 10.84], [5.98, 4.9, 2.52], [0.2, 7.43, 10.71], [7.9, 1.96, 7.49], [3.45, 11.34, 2.65], [7.24, 6.26, 8.06], [5.86, 1.69, 6.08], [7.22, 0.58, 2.95], [7.3, 2.82, 1.56], [0.02, 0.82, 3.9], [8.17, 9.38, 1.61], [2.27, 1.1, 0.4], [2.9, 7.5, 7.3], [5.47, 0.35, 10.85], [1.85, 9.17, 5.05], [2.53, 3.0, 5.29], [4.17, 2.03, 3.95], [9.46, 11.09, 7.94], [8.75, 6.82, 1.44], [7.65, 10.29, 4.61], [1.23, 3.83, 7.9], [3.46, 6.95, 4.72], [4.16, 0.04, 6.86], [3.6, 5.85, 9.37], [5.99, 8.71, 4.01], [7.42, 0.02, 9.45], [9.28, 8.44, 10.7], [7.38, 4.22, 11.0], [0.92, 6.58, 8.42], [9.26, 1.74, 9.89], [0.4, 11.36, 8.67]], "W": [[11.37, 4.66, 9.83], [2.52, 8.26, 9.69], [6.51, 2.85, 3.96], [2.16, 9.92, 7.52], [2.08, 1.54, 7.36], [2.49, 0.26, 4.96], [8.63, 4.12, 8.78], [1.88, 8.11, 1.08], [7.98, 9.02, 8.63], [9.72, 6.69, 8.62], [9.59, 10.8, 3.11], [8.87, 3.58, 5.56], [0.01, 10.92, 6.19], [3.67, 3.86, 7.39], [1.79, 4.64, 3.24], [5.73, 4.46, 9.16], [11.38, 7.58, 6.22], [3.77, 6.18, 2.34], [9.6, 3.2, 0.41], [8.61, 4.89, 3.05], [1.11, 10.32, 2.55], [6.91, 11.01, 6.92], [5.03, 10.14, 8.89], [5.02, 5.23, 0.15], [1.19, 7.27, 3.52], [8.45, 7.93, 3.85], [9.18, 0.81, 5.63], [4.95, 6.18, 6.61], [2.81, 3.43, 9.93], [6.52, 3.92, 6.8], [9.26, 9.22, 6.19], [11.04, 8.98, 8.68], [5.27, 7.63, 8.75], [4.39, 4.56, 4.64], [5.04, 1.56, 1.63], [4.51, 7.8, 0.05], [2.19, 5.72, 0.05], [10.75, 5.55, 4.44], [4.46, 9.1, 5.96], [6.74, 9.42, 10.87], [3.52, 10.26, 0.37], [0.09, 2.88, 5.25], [0.55, 1.95, 10.1], [5.04, 1.7, 8.52], [5.35, 11.24, 4.38], [7.98, 0.54, 0.57], [2.89, 0.17, 9.49], [1.96, 2.05, 2.71], [8.66, 6.35, 6.02], [7.25, 6.71, 10.57], [1.78, 5.47, 6.02], [11.11, 5.78, 1.39], [5.7, 10.19, 1.73], [6.37, 7.43, 1.88], [3.66, 8.84, 3.02], [10.56, 2.16, 7.73], [10.64, 8.48, 1.54], [11.24, 1.23, 1.3], [0.83, 10.36, 11.01], [9.16, 2.11, 3.16]]}}, "density": {"method": "The volume that VASP's r²SCAN gave after the learned potential's quench.", "known_error": "Against 31 measured amorphous metals it was 3% high on average, and its root-mean-square error in a change was 9%.", "g_per_cm3": 13.6}, "resistivity": {"method": "Calculated by the Kubo–Greenwood formula, in r²SCAN without spin, by our plane-wave PAW DFT code, at 500 eV on a shifted 3×3×3 mesh. The formula's delta function is broadened to a half-width of 0.1 eV at 1/e of its height. The conductivity is averaged over the axes. The structure is VASP's relaxed one, with no thermal motion, so the temperature enters only by the Fermi function. Spin–orbit coupling, localisation beyond the cell, and a real sample's impurities, voids and surfaces are left out.", "known_error": "It narrowly missed our bar on 93 measured amorphous metals with under 40% of Mn, Fe and Co. It was about 10% low on average, and the root-mean-square error of the logarithm was 26% (32% among films), against 53% for one constant. By a split made afterwards, the 71 that are based on transition metals give 21% against 28%, with 83% of clearly different pairs in the right order, where our bar is 85%. All ten that measure over 300 µΩ cm came out at 0.4 to 0.7 of that. Only one of the 93 held nitrogen, and none was a boride or phosphide of an early transition metal.", "cautions": ["Some of these results are doubtful; see the notes after them."], "at_300_k_microohm_cm": 197.0, "at_other_broadenings_microohm_cm": {"0.05 eV": 202.0, "0.2 eV": 182.0, "0.4 eV": 171.0}, "notes_on_the_results": {"cautions": ["In this cell, the program found no broadening at which the conductivity is level at 300 K.", "Among the checked alloys that were calculated at 100 to 200 µΩ cm, one constant did as well as this method (22%), so a small difference from another such alloy may not be real."]}}, "density_of_states": {"method": "Our sums over the same levels, in r²SCAN without spin, by our plane-wave PAW DFT code, each broadened by exp(−x²/s²) with s = 0.15 eV, and counting both spins.", "known_error": "It wasn't checked against measurements. A measured Sommerfeld coefficient is larger than the bare one, by the electrons' coupling to vibrations and spins.", "at_the_fermi_level_per_ev_and_atom": 0.48}, "run_times": ["r²SCAN ground state and Kubo–Greenwood sums in our DFT code (100 atoms): 166 s on 16 vCPUs (AMD EPYC)."]}